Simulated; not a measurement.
{"formula": "Li2MnGeCl6", "space_group": "R3", "property": "orbital make-up of the electronic states", "method": {"name": "r²SCAN+U (U = 1.7 eV on Mn), with Löwdin's projections of the states", "program": "our DFT code", "known_error": "In our tests on eleven compounds of Cr to Ni, VASP's U, which acts on other orbitals than our DFT code's, gave the d states 1 to 9 points more of the valence edge, in one made the lowest empty state another band's, and moved the d states' centre up by up to 0.4 eV and the anion's p down by up to 0.6 in the five where those were compared, while another choice of orbitals often changes a share by 10 to 60% of itself."}, "notes": ["Our DFT code projects the states on free atoms' orbitals, made orthogonal by Löwdin's method, and our own script averages over energy, so counts and shares are approximate.", "A shell's centre is the mean energy of the middle 80% of its filled states, over all its element's atoms, and its marks are the means around their 10% and 90% points. Its count includes its share of the bonds, so a formally empty shell has one too.", "Energies are from the valence-band top, and states are counted down to −12 eV, or −17 for Ge 4s, Ge 4p and Cl 3p. A shell may have gaps between its marks, so its centre is a mean and needn't be a level. Weight in a distant band can pull a mark far out, and the centre too.", "The U lowers the filled states of the shell that it acts on and raises the empty ones, so these figures depend on its size.", "The shares of the highest filled and the lowest empty state are means over any states that are degenerate with them. Those within 0.3 eV can differ, since a flatter band nearby can outweigh that state.", "The rest of the states lies in shells that aren't named, such as most elements' outer s, or in no orbital, as between the atoms. Most metals' empty p shells aren't projected on, so their neighbours' counts and shares take in part of that weight.", "The remaining notes are on the crystal's structure and ground state.", "In our tests on five chlorides and bromides, the gap in r²SCAN with a U was up to 1.5 eV too narrow.", "r²SCAN+U can choose the wrong magnetic order, or give one to a crystal that really has none."], "structure": {"cell": {"a": 6.452, "c": 17.791}, "sites": [["Li", "3a", 0, 0, 0], ["Li", "3a", 0, 0, 0.4974], ["Mn", "3a", 0, 0, 0.6919], ["Ge", "3a", 0, 0, 0.1932], ["Cl", "9b", 0.0136, 0.6994, 0.5986], ["Cl", "9b", 0.012, 0.3452, 0.7618]], "relaxed_in": "r²SCAN+U (U = 1.7 eV on Mn)", "starting_structure": "a calculated one from the Alexandria database"}, "values": {"filled_shells": {"Mn 3d": {"electrons_per_atom": 5.2, "centre_eV": -3.16, "lower_mark_eV": -4.4, "upper_mark_eV": -1.1}, "Ge 4s": {"electrons_per_atom": 2.0, "centre_eV": -5.73, "lower_mark_eV": -8.7, "upper_mark_eV": -0.3}, "Ge 4p": {"electrons_per_atom": 1.5, "centre_eV": null, "lower_mark_eV": null, "upper_mark_eV": -2.3}, "Cl 3p": {"electrons_per_atom": 5.6, "centre_eV": -2.6, "lower_mark_eV": -4.3, "upper_mark_eV": -1.3}}, "shares_within_0.3_eV_of_the_valence_band_top_percent": {"Cl 3p": 66, "Ge 4s": 21, "Mn 3d": 10, "Ge 4p": 1, "the rest": 2}, "shares_within_0.3_eV_of_the_conduction_band_bottom_percent": {"Ge 4p": 42, "Mn 3d": 35, "Cl 3p": 9, "the rest": 14}, "shares_of_the_highest_filled_state_percent": {"Cl 3p": 66, "Ge 4s": 21, "Mn 3d": 11, "the rest": 1}, "shares_of_the_lowest_empty_state_percent": {"Ge 4p": 45, "Mn 3d": 28, "Cl 3p": 8, "the rest": 18}}, "ground_state": {"method": "r²SCAN+U", "program": "our DFT code", "energy_above_hull_meV_per_atom": 48, "magnetic_order": "antiferromagnetic"}, "notes_on_the_results": {"notes": ["Part of Ge 4p lies far down, among the s bands, which pull its lower mark down to −14.8 eV, and can pull its centre too, which comes out at −5.16 eV, so neither is given as a value."]}, "run_times": {"this_property": ["Our DFT code, r²SCAN+U single point with density of states (20 atoms, 75 k-points, 600-point k-mesh for the density of states, spin-polarised): 9.1 min on 16 vCPUs (Intel Xeon)."]}}